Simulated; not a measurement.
{"series": "A vacancy on O's site in ZnO, at each charge, as a scatterer of heat", "what_changes": "the charge", "about": "These values are gathered from the members' own records, and the series may have further members that aren't given here. A pair of members is compared in the methods that have both. The methods disagree on it if two put it in opposite orders, each by more than any stated margin, and it's otherwise too close to tell if one is within that margin. Signs are counted likewise. A percentage is null where the mean size is within the margin. Agreement between methods doesn't show that they're right.", "quantities": [{"quantity": "the thermal resistivity that 1e20 defects per cm³ add at 300 K, in m K/kW", "methods_and_checks": ["Each value is from VASP's force constants in that method, our T-matrix for one defect, and phono3py's Boltzmann equation, with our own sum over the three lowest branches. HSE06 and PBEsol take part of their force constants from r²SCAN, so the three aren't independent. Scattering by free carriers is left out, and for dopants that give them the measured added resistivity is typically four times r²SCAN's. For other impurities r²SCAN's is typically off by a factor of 1.6, either way. Both missed our pass mark of 1.5. Defects nearly always lower the conductivity, so the tally of signs says little here."], "members": [{"member": "a charge of +2", "r²SCAN": 17.7, "HSE06": 15.1, "PBEsol": 18.0}, {"member": "a charge of 0", "r²SCAN": 10.3, "HSE06": 9.7, "PBEsol": 10.5}], "agreement": {"all methods": {"on_each_member's_sign": {"agree": 2, "disagree": 0}, "on_each_pair's_order": {"agree": 1, "disagree": 0}}, "HSE06 against r²SCAN": {"on_each_member's_sign": {"agree": 2, "disagree": 0}, "on_each_pair's_order": {"agree": 1, "disagree": 0}, "mean_difference": -1.6, "mean_absolute_difference_as_percent_of_the_mean_size": 11.4, "mean_absolute_difference_in_changes_between_members_as_percent_of_their_mean_size": 27.0}, "PBEsol against r²SCAN": {"on_each_member's_sign": {"agree": 2, "disagree": 0}, "on_each_pair's_order": {"agree": 1, "disagree": 0}, "mean_difference": 0.25, "mean_absolute_difference_as_percent_of_the_mean_size": 1.8, "mean_absolute_difference_in_changes_between_members_as_percent_of_their_mean_size": 1.4}}}, {"quantity": "the fall in the conductivity, as a mean over directions, at 300 K with 1e20 defects per cm³, in per cent", "methods_and_checks": ["Each value is from VASP's force constants in that method, our T-matrix for one defect, and phono3py's Boltzmann equation, with our own sum over the three lowest branches. HSE06 and PBEsol take part of their force constants from r²SCAN, so the three aren't independent. Scattering by free carriers is left out, and for dopants that give them the measured added resistivity is typically four times r²SCAN's. For other impurities r²SCAN's is typically off by a factor of 1.6, either way. Both missed our pass mark of 1.5. Defects nearly always lower the conductivity, so the tally of signs says little here."], "members": [{"member": "a charge of +2", "r²SCAN": 44.6, "HSE06": 43.7, "PBEsol": 44.2}, {"member": "a charge of 0", "r²SCAN": 32.0, "HSE06": 33.3, "PBEsol": 31.6}], "agreement": {"margin": 1.0, "all methods": {"on_each_member's_sign": {"agree": 2, "disagree": 0}, "on_each_pair's_order": {"agree": 1, "disagree": 0}}, "HSE06 against r²SCAN": {"on_each_member's_sign": {"agree": 2, "disagree": 0}, "on_each_pair's_order": {"agree": 1, "disagree": 0}, "mean_difference": 0.2, "mean_absolute_difference_as_percent_of_the_mean_size": 2.9, "mean_absolute_difference_in_changes_between_members_as_percent_of_their_mean_size": 17.5}, "PBEsol against r²SCAN": {"on_each_member's_sign": {"agree": 2, "disagree": 0}, "on_each_pair's_order": {"agree": 1, "disagree": 0}, "mean_difference": -0.4, "mean_absolute_difference_as_percent_of_the_mean_size": 1.0, "mean_absolute_difference_in_changes_between_members_as_percent_of_their_mean_size": 0.0}}}]}